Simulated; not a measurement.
{"film": "Ni2Si", "face": "δ-Ni₂Si(100)", "precursor": "NiCp2", "co_reactants": ["Si2H6"], "abbreviations": {"CpH": "cyclopentadiene, C5H6", "Cp": "cyclopentadienyl, C5H5"}, "about": "A calculated cycle of thermal atomic layer deposition (ALD), in growth on one face of the film itself, so it says nothing of nucleation on another material. Its values are calculated, and use a measurement only where they say so. The precursor and the process may never have been tried, and volatility wasn't calculated. * marks an adsorbed species, (g) a gas and (s) a solid. Formulas show which atoms are joined, and no multiple bonds.", "caveat": "In rev-vdW-DF2's tests of this slab with Cl, CO and an adatom, a finer k-mesh than the energies' moved an energy of adsorption by up to 0.007 eV (0.5%), a wider cell (where the site was the same) by 0.009 eV (0.7%), and more held layers by 0.07 eV (5.0%), where the percentages are of those energies' mean size. The film is taken to be this form of the crystal, though it may grow in another, or be amorphous.", "series": ["Thermal ALD on δ-Ni₂Si(100) with Si2H6, in which the metal's precursor changes", "Thermal ALD on δ-Ni₂Si(100) from NiCp2, in which the co-reactant changes", "Thermal ALD from NiCp2 and Si2H6, in which the film or its face changes"], "conditions": "NiCp2 at 10 Pa for 2 s, then Si2H6 at 100 Pa for 10 s, each followed by 5 s in vacuum.", "method": {"slab": "The slab was cut from the crystal at rev-vdW-DF2's lattice (a = 5.016, b = 3.715, c = 7.040 Å), and is 6.9 Å thick, with its lowest 44% of atoms held and Ni outermost. In rev-vdW-DF2 it had the lowest surface energy, by only 1 to 3%, of 57 endings of 9 low-index faces that aren't polar, each in its smallest cell, at chemical potentials midway between those of the film's equilibria with its two neighbouring solids.", "dft": "Plane-wave PAW DFT in our DFT code. Each adsorbed fragment and each step was calculated alone on a slab about 11 to 14 Å wide. Learned potentials proposed poses and paths, and rev-vdW-DF2 gave the structures and the adsorbates' harmonic vibrations. r²SCAN+rVV10, optB88-vdW and RPBE are single points on those. optB88-vdW is close kin to rev-vdW-DF2, so their agreement shows little. RPBE has no dispersion, and can leave a molecule unbound on those structures, which acts as a false barrier to its landing, so its kinetics means little for bulky precursors.", "network": "The steps were listed by rule: the loss of each ligand, the scissions of small fragments, chosen transfers of H and of ligands, and the ways to volatile products. A step outside that list may be faster. A metal complex or silane that any of our cycles doses is taken only in the pose in which it lands, even where a step makes it on the face. Some have a form that is lower by 0.2 to about 2 eV, so such a step can be far too slow. A larger ligand breaks down only by the one or two routes that a rough search with the learned potential PET-MAD found easiest, and takes H in one order. That choice matters: for one Ru precursor, adding other cycles' carbon fragments cut the growth 7 to 600 times, and the precursor's own deposition thousands of times.", "rates": "Harmonic transition-state theory, on the adsorbates' own modes less a saddle's lowest, with those under 50 cm⁻¹ raised to that, and ideal gases with their full entropy. There's no tunnelling, and equivalent paths count once. Diffusion and a molecule's landing in its adsorbed state are assumed to have no barrier. An atom joins or leaves a solid, with no barrier, as a bare adatom. On a flat face a lone one usually lies well above the solid, so the last ligand may leave more easily at a real step or island. A metal atom can also do so with one of the face's O, as at a kink, and in a further run with one halogen. Either can give etching, which may or may not be real. Where DFT's layers of a compound film's own elements, or of Al or Zn, gather into islands, atoms also pass straight between those and the solids, which can speed etching as well as growth, though a step's values are a lone adatom's. Other atoms first have to leave theirs.", "simulation": "Our own mean-field rate equations, with 15 sites a nm² and nothing fitted to measurements, ran from the clean face for up to 100 cycles. Residues can go on building up for thousands, so even a growth that isn't marked as still changing may later fall, or stop. By-products never return, one with a metal, Si or B but no C or H leaves no faster than its vapour pressure in that functional allows (where it isn't also a reactant, and the calculated solids and 100 Pa of O2 can make it up; RPBE's is often many powers of ten above the others', and can give false etching), and the face keeps its structure. In a cycle, residues stay on top and block the face, and a solid that their chemical potentials favour is only noted. The precursor was also run by itself, on the steps that all its cycles on this face share, and once more with its metal's carbides, nitrides, oxides and phosphides free to grow and one atomic layer of the film within reach. Any carbon of its own can also become graphite, with no barrier, in a third such run, and in no other. In those three its own O, and its N except on a nitride, are crowded as its other fragments are. No other solid has a surface of its own, so the model can miss the growth of an oxide that ends a real window. The cycles ended sooner only where they repeated exactly, or were very slow to integrate. Any others are marked as still changing if their deposit varied by over 5% plus 0.005 atoms a nm² in the last 30, unless they swing. A swing's mean can depend on the time steps. The metal and each calculated compound of the film's two elements can grow, with no barrier to nucleation or to mixing, though a bare metal atom reaches a compound only through its pure solid, and one atomic layer of the earlier film can react in each cycle, or in the whole of a reactant's run by itself. Many windows rest on that depth. Si or B that nothing takes up stays adsorbed, so its dose limits itself by assumption. Bare foreign adatoms that are under 1e-20 a site name no solid, unless the face also holds islands of them, or bare carbon chains.", "crowding": "A fragment's binding weakens as in DFT's layers of it, or of one with the same two or more atoms other than H, and steeply beyond the densest, which a small cell can make too sharp for a large ligand. Any other, and NH3, is raised by the layer's spreading pressure times its van der Waals footprint, and if it's volatile by at most its binding. Any attraction in DFT's layers is left out, unless single atoms gather into islands. A gas with a calculated vapour pressure counts as volatile above 1e-4 Pa, a sharp switch that can itself start or stop the growth. Only this cycle's own layers lend their curves, so another cycle on this face may crowd the same fragment differently. A molecule that may lie on top of the layer takes almost no room, so one that evaporates slowly can pile up past a layer. A metal complex's saddle is raised as its reactants are, and any other by the mean of its two sides. There are no hydrogen bonds between unlike species, so NH3 and H2O are hindered too much. In 5678 of our rev-vdW-DF2 calculations of a fragment or a saddle in a layer of another, made after this rule was chosen, the mean rise was 0.52 eV, and 0.80 eV by this rule, whose mean error was 0.50 eV (77% of the rises' mean size). 40% of those layers were of O, CO, Cl or F, and 75% on pure metals. A full layer can jam, since a step's products need their whole size in it, which can give a false lack of growth. Growth can be very sensitive to those sizes: making one residue 7% smaller cut one cycle's a hundredfold, and giving fragments that differ only in H their own sizes, in place of one, moved some onsets by over 200 K, in several functionals alike. The model also assumes that H crowds only H, that bare metal atoms crowd only each other, that a co-reactant's own O, N, halogen, Si, B, Al or Zn species crowd only each other (but for O beside a halide or oxide precursor), and that all the rest crowd each other. In DFT's layers those groups do crowd each other. The assumption stands in for a real layer's defects and for reactions on top of it, so the groups' amounts can add up to more than a real face holds. One further run has a single group. Where a layer was calculated in two cells, and its lone fragment binds more strongly in the wider one than in the narrower, that gain is left out, as is any smaller repulsion."}, "checks_against_measurements": ["This model missed our pass mark against published processes (70% of each outcome right, and temperatures within 50 K, better than guessing their median and 75% in order). So did an earlier version, whose cases guided its changes. It ran at its own doses, on flat faces, and is fitted to no case, but wasn't built blind to any. Growth counted, self-limited or not, at any temperature that the paper tried, unless one foreign solid stayed favoured. The figures are rev-vdW-DF2's. Its new cases are too few for a pass. Of 6 processes that grew the metal, it grew it in 3, but all of those are just old cases with one more dose. In 6 that grew an oxide or a nitride, it grew no metal, but nothing else either. For 7 precursors, its temperatures of decomposition were a mean 219 K from the published ones (42% of the absolute temperature; +162 K with its sign), or 120 K (23%; +40 K) if their carbon can become graphite, against 85 K for guessing their median. Many of the published ones are only upper bounds, and one is disputed. On the old cases, which are no test of the changes, it grew the metal in 19 of the 24 that did (RPBE in 4, and rev-vdW-DF2 in 2 if every adsorbate crowds every other), and wrongly in 3 of the 11 that didn't. It was off by 78 K (16%; +58 K) in 18 lowest reported temperatures of growth, against 47 K for guessing, and by 267 K (50%; +255 K) in 8 of decomposition, or 126 K (24%; +37 K) with graphite, against 86 K. Temperatures outside 50 to 650 °C count as those ends, and without graphite 9 of the 15 precursors didn't decompose below 650 °C. Most of the processes that grew the metal burn the ligands of Ru, Rh or Ir, and none confirms the model's growth from a chloride, or of a silicide or an aluminide.", "Against the tabulated enthalpies of 26 whole reactions of 12 precursors (halides, carbonyls and RuO₄), for each molecule of precursor, the mean absolute error was 1.57 eV (47% of the mean size) in rev-vdW-DF2, 1.59 (47%) in r²SCAN+rVV10, 1.94 (57%) in optB88-vdW and 1.76 (52%) in RPBE. Every one was too far uphill in every method, so the methods' spread doesn't show this error. VASP repeated three of them in all but RPBE, and was a further 0.05 to 0.36 eV uphill (2% to 13% of the error). In rev-vdW-DF2, 93 differences between them of over 0.3 eV (5.1 on average) were 15% off, and 95% had the right sign. So rev-vdW-DF2 missed our pass mark (0.5 eV and 15%). For 3 that burn two precursors' ligands, the mean absolute error was 5.53 eV (8.9% of the mean size) in rev-vdW-DF2, 4.46 (7.1%) in r²SCAN+rVV10, 5.67 (9.1%) in optB88-vdW and 4.88 (7.8%) in RPBE. So rev-vdW-DF2 missed our pass mark (the same).", "Against 15 barriers of small molecules on Ru, Rh, Ir and NiAl, derived from measurements (three are those of functionals that match molecular beams, one of them RPBE), the mean absolute error was 0.41 eV (46% of the mean size) in rev-vdW-DF2, 0.50 (55%) in r²SCAN+rVV10, 0.35 (39%) in optB88-vdW and 0.16 (18%) in RPBE. On average rev-vdW-DF2 put the 7 from the gas 0.56 eV (77%) too low, the 5 splittings on the surface 0.29 eV (31%) too low and the 3 recombinations 0.28 eV (22%) too high. In rev-vdW-DF2, 29 differences between them of over 0.2 eV (0.87 on average) were 58% off, and 86% had the right sign. So rev-vdW-DF2 missed our pass mark (0.2 eV and 25%, with differences under 50% off and 85% right in sign). RPBE met it. Trends between faces are barely tested. No measured case had a halogen, a precursor or a large ligand, or was on Mo or a silicide.", "Against 9 binding energies of H, O and small molecules on Ru, Rh and Ir, derived from measurements, the mean absolute error was 0.33 eV (29% of the mean size) in rev-vdW-DF2, 0.49 (43%) in r²SCAN+rVV10, 0.33 (29%) in optB88-vdW and 0.29 (25%) in RPBE. In rev-vdW-DF2, all of them were too strong. RPBE's error is mostly that of NH₃ and two alkanes, which it binds too weakly or not at all. In rev-vdW-DF2, 7 differences between them of over 0.2 eV (0.61 on average) were 25% off, and 100% had the right sign. So rev-vdW-DF2 missed our pass mark (0.2 eV and 25%, with differences under 50% off and 85% right in sign). Trends between faces are barely tested. No measured case had a halogen, a precursor or a large ligand, or was on Mo or a compound."], "this_network": {"fragments": 55, "steps": {"with a saddle": 71, "with no saddle on their lowest proposed path": 1, "with an estimated top": 1}, "layers": 12}, "how_steps_are_given": "Each functional's list is the reaction energy and the barrier (electronic, in eV), and log10 of the rate constant per second at 200, 300 and 400 °C. All are for the bare face, and count from reactants that lie apart, so crowding changes them. A rate is the constant times each reactant's coverage, and a landing's is for one site at its dose's pressure. The bonds and the prefactor are rev-vdW-DF2's, and the prefactor goes with the electronic barrier at 300 °C. The lists of fastest steps rank only scissions, chosen transfers and desorption, and not additions or most other reverse steps, which may be faster.", "cycle": {"simulation": "rev-vdW-DF2's at 400 °C", "outcome": "no growth of Ni2Si, with solid C favoured", "route": "A closed route for one unit of film, which doesn't run at any useful rate. It's pieced together from the commonest steps in any of that simulation's cycles, with a preference for taking up a co-reactant and for ordinary by-products.", "net": {"reaction": "2 NiCp2(g) + Si2H6(g) → Ni2Si(s) + cyclo[CH(SiH3)CHCHCHCH](g) + 3 CpH(g)", "electronic energy, and free energy at 200, 300 and 400 °C with each gas at 1 bar, in eV": {"rev-vdW-DF2": [-3.77, -4.25, -4.38, -4.5], "r²SCAN+rVV10": [-2.99, -3.47, -3.6, -3.72], "optB88-vdW": [-3.57, -4.05, -4.18, -4.3], "RPBE": [-3.4, -3.88, -4.02, -4.14]}, "agreement": "The functionals agree on the sign at 300 °C, where they differ by up to 0.78 eV, or 19% of its mean size.", "by_other_methods": {"about": "Enthalpy at 298 K, partly from measurement. The gases and the solid's free atoms are in each method, in Gaussians, with rev-vdW-DF2's vibrations. The atoms condense by their elements' measured enthalpies of sublimation (CRC Handbook, 2000), and a compound forms from its elements in rev-vdW-DF2. It has no spin–orbit coupling, whose lowering of a heavy atom would put deposition further downhill. No rate or simulation uses it. Against the tabulated enthalpies of 12 reductions of gaseous halides and oxides by H₂, the mean absolute error was 0.46 eV (20% of the mean size) in ωB97M-V, 0.55 (23%) in ωB97M(2) and 0.35 (15%) in CCSD(T). So ωB97M-V missed our pass mark (0.5 eV and 15%). On the 26 reactions by which the slabs' methods were checked, the mean absolute error was 0.72 eV (21% of the mean size) in ωB97M-V, 0.85 (25%) in ωB97M(2) and 0.32 (9.4%) in CCSD(T). On the 3 that burn ligands, the mean absolute error was 1.68 eV (2.7% of the mean size) in ωB97M-V, 1.68 (2.7%) in ωB97M(2) and 0.32 (2.1%) in CCSD(T) (on the 1 that gave a value). No scored case had Rh or Ir. The double hybrid ωB97M(2) can break down on Ni and Co complexes: it gives 4.0 eV for Ni(CO)4 → Ni + 4 CO, over twice CCSD(T)'s 1.9. No scored case had Co.", "enthalpy_at_25_°C_eV": {"CCSD(T)": -2.34, "ωB97M-V": -3.56, "ωB97M(2)": -1.7}}}, "doses": [{"dose": "NiCp2", "sum": "2 NiCp2(g) + 5 Si* → Ni2Si(s) + 4 cyclo[CH(Si)CHCHCHCH]*", "steps": [{"step": "NiCp2(g) → NiCp2*", "times": "2", "rev-vdW-DF2": [-1.74, 0.0, 3.8, 3.7, 3.7], "r²SCAN+rVV10": [-1.61, 0.0, 3.8, 3.7, 3.7], "optB88-vdW": [-1.68, 0.0, 3.8, 3.7, 3.7], "RPBE": [-0.43, 0.0, 2.8, 2.1, 1.7]}, {"step": "NiCp2* → Ni(Cp)* + (Cp)*", "times": "2", "note": "Its top is the highest of several saddles.", "rev-vdW-DF2": [-2.47, 0.64, 7.1, 8.1, 8.8], "r²SCAN+rVV10": [-2.49, 0.71, 6.3, 7.5, 8.3], "optB88-vdW": [-2.37, 0.72, 6.3, 7.5, 8.3], "RPBE": [-1.6, 1.12, 2.0, 3.9, 5.2], "bonds_at_the_saddle": "Ni–C 2.04 Å", "log10_prefactor": 13.8}, {"step": "Ni(Cp)* → Ni* + (Cp)*", "times": "2", "rev-vdW-DF2": [0.34, 0.6, 6.6, 7.8, 8.6], "r²SCAN+rVV10": [0.47, 0.65, 6.0, 7.3, 8.2], "optB88-vdW": [0.32, 0.58, 6.8, 7.9, 8.7], "RPBE": [0.31, 0.54, 7.2, 8.2, 9.0], "bonds_at_the_saddle": "Ni–C 2.86 Å", "log10_prefactor": 13.0}, {"step": "(Cp)* + Si* → cyclo[CH(Si)CHCHCHCH]*", "times": "4", "rev-vdW-DF2": [-0.32, 0.34, 8.3, 9.0, 9.5], "r²SCAN+rVV10": [-0.57, 0.21, 9.8, 10.2, 10.5], "optB88-vdW": [-0.26, 0.37, 8.0, 8.7, 9.3], "RPBE": [-0.25, 0.37, 8.0, 8.7, 9.3], "bonds_at_the_saddle": "Si–C 2.94 Å", "log10_prefactor": 12.0}, {"step": "Ni* → Ni(s)", "times": "2", "reaction_energy_eV": {"rev-vdW-DF2": -0.06, "r²SCAN+rVV10": -0.2, "optB88-vdW": -0.02, "RPBE": 0.08}}, {"step": "2 Ni(s) + Si* → Ni2Si(s)", "reaction_energy_eV": {"rev-vdW-DF2": -1.16, "r²SCAN+rVV10": -1.23, "optB88-vdW": -1.06, "RPBE": -1.04}}]}, {"dose": "Si2H6", "sum": "4 cyclo[CH(Si)CHCHCHCH]* + Si2H6(g) → cyclo[CH(SiH3)CHCHCHCH](g) + 3 CpH(g) + 5 Si*", "steps": [{"step": "cyclo[CH(Si)CHCHCHCH]* → (Cp)* + Si*", "times": "3", "rev-vdW-DF2": [0.32, 0.67, 6.6, 7.9, 8.7], "r²SCAN+rVV10": [0.57, 0.78, 5.4, 6.9, 7.9], "optB88-vdW": [0.26, 0.63, 7.0, 8.2, 9.0], "RPBE": [0.25, 0.62, 7.1, 8.3, 9.1], "bonds_at_the_saddle": "Si–C 2.94 Å", "log10_prefactor": 13.7}, {"step": "Si2H6(g) → Si2H6*", "rev-vdW-DF2": [-3.0, 0.0, 5.0, 5.0, 4.9], "r²SCAN+rVV10": [-3.45, 0.0, 5.0, 5.0, 4.9], "optB88-vdW": [-2.71, 0.0, 5.0, 5.0, 4.9], "RPBE": [-2.06, 0.0, 5.0, 5.0, 4.9]}, {"step": "Si2H6* → SiH3SiH2* + H*, with no saddle by assumption", "note": "Many starts of Si2H6* fell apart as they relaxed on the learned potential PET-MAD, so the simulation lets it split and rejoin with no saddle, beside any path that has one. DFT didn't test that.", "reaction_energy_eV": {"rev-vdW-DF2": -0.13, "r²SCAN+rVV10": -0.14, "optB88-vdW": -0.1, "RPBE": -0.1}}, {"step": "SiH3SiH2* → SiH2* + SiH3*", "rev-vdW-DF2": [-0.35, 0.37, 9.0, 9.6, 10.0], "r²SCAN+rVV10": [-0.5, 0.41, 8.6, 9.3, 9.7], "optB88-vdW": [-0.21, 0.39, 8.8, 9.4, 9.9], "RPBE": [-0.21, 0.42, 8.4, 9.1, 9.6], "bonds_at_the_saddle": "Si–Si 3.44 Å", "log10_prefactor": 12.9}, {"step": "SiH3* → SiH2* + H*", "rev-vdW-DF2": [0.37, 0.37, 9.9, 10.5, 11.0], "r²SCAN+rVV10": [0.43, 0.43, 9.4, 10.1, 10.7], "optB88-vdW": [0.39, 0.41, 9.6, 10.3, 10.8], "RPBE": [0.35, 0.37, 9.9, 10.5, 11.0], "bonds_at_the_saddle": "Si–H 2.37 Å", "log10_prefactor": 13.8}, {"step": "SiH2* → SiH* + H*", "times": "2", "rev-vdW-DF2": [0.03, 0.34, 10.3, 10.8, 11.2], "r²SCAN+rVV10": [0.02, 0.41, 9.5, 10.2, 10.7], "optB88-vdW": [0.06, 0.37, 9.9, 10.5, 10.9], "RPBE": [-0.06, 0.3, 10.6, 11.1, 11.5], "bonds_at_the_saddle": "Si–H 2.30 Å", "log10_prefactor": 13.8}, {"step": "SiH* → Si* + H*", "times": "2", "rev-vdW-DF2": [-0.02, 0.22, 11.4, 11.7, 12.0], "r²SCAN+rVV10": [0.17, 0.29, 10.7, 11.1, 11.5], "optB88-vdW": [0.01, 0.29, 10.7, 11.2, 11.5], "RPBE": [-0.05, 0.37, 9.9, 10.5, 10.9], "bonds_at_the_saddle": "Si–H 1.91 Å", "log10_prefactor": 13.7}, {"step": "cyclo[CH(Si)CHCHCHCH]* + H* → cyclo[CH(SiH)CHCHCHCH]*", "rev-vdW-DF2": [0.16, 0.22, 11.0, 11.4, 11.7], "r²SCAN+rVV10": [0.19, 0.26, 10.5, 11.0, 11.3], "optB88-vdW": [0.14, 0.2, 11.1, 11.5, 11.7], "RPBE": [0.19, 0.23, 10.7, 11.1, 11.4], "bonds_at_the_saddle": "Si–H 2.21 Å", "log10_prefactor": 13.3}, {"step": "cyclo[CH(SiH)CHCHCHCH]* + H* → cyclo[CH(SiH2)CHCHCHCH]*", "rev-vdW-DF2": [-0.12, 0.13, 11.7, 11.9, 12.1], "r²SCAN+rVV10": [-0.07, 0.15, 11.5, 11.7, 11.9], "optB88-vdW": [-0.18, 0.11, 11.8, 12.0, 12.2], "RPBE": [-0.06, 0.15, 11.5, 11.7, 11.9], "bonds_at_the_saddle": "Si–H 2.16 Å", "log10_prefactor": 13.0}, {"step": "cyclo[CH(SiH2)CHCHCHCH]* + H* → cyclo[CH(SiH3)CHCHCHCH]*", "rev-vdW-DF2": [0.18, 0.2, 10.6, 11.2, 11.5], "r²SCAN+rVV10": [0.2, 0.22, 10.4, 11.0, 11.4], "optB88-vdW": [0.02, 0.05, 12.3, 12.5, 12.6], "RPBE": [0.12, 0.14, 11.3, 11.7, 11.9], "bonds_at_the_saddle": "Si–H 2.08 Å", "log10_prefactor": 12.9}, {"step": "cyclo[CH(SiH3)CHCHCHCH]* → cyclo[CH(SiH3)CHCHCHCH](g)", "rev-vdW-DF2": [3.08, 3.08, -13.2, -7.5, -3.5], "r²SCAN+rVV10": [3.48, 3.48, -17.5, -11.0, -6.5], "optB88-vdW": [2.86, 2.86, -10.8, -5.5, -1.8], "RPBE": [1.58, 1.58, 2.8, 5.7, 7.7], "log10_prefactor": 19.6}, {"step": "(Cp)* + H* → CpH*", "times": "3", "rev-vdW-DF2": [-0.37, 0.68, 5.1, 6.4, 7.3], "r²SCAN+rVV10": [-0.43, 0.64, 5.4, 6.7, 7.5], "optB88-vdW": [-0.43, 0.73, 4.6, 5.9, 6.9], "RPBE": [-0.46, 0.71, 4.7, 6.1, 7.0], "bonds_at_the_saddle": "C–H 1.59 Å", "log10_prefactor": 12.3}, {"step": "CpH* → CpH(g)", "times": "3", "rev-vdW-DF2": [2.15, 2.15, -4.3, -0.4, 2.2], "r²SCAN+rVV10": [2.41, 2.41, -7.1, -2.7, 0.3], "optB88-vdW": [2.06, 2.06, -3.3, 0.3, 2.9], "RPBE": [0.99, 0.99, 8.1, 9.8, 10.9], "log10_prefactor": 18.5}]}]}, "competing_reactions": {"fastest_steps_of_each_reactant_and_ligand": {"NiCp2*": [{"step": "NiCp2* → Ni(Cp)* + (Cp)*", "values": "as above"}, {"step": "NiCp2* → Ni(cyclo[CCHCHCHCH])(Cp)* + H*", "rev-vdW-DF2": [-2.35, 0.97, 4.0, 5.6, 6.8], "r²SCAN+rVV10": [-2.51, 1.0, 3.7, 5.4, 6.6], "optB88-vdW": [-2.1, 1.02, 3.5, 5.2, 6.4], "RPBE": [-1.34, 1.12, 2.4, 4.3, 5.7], "bonds_at_the_saddle": "C–H 1.98 Å", "log10_prefactor": 14.2}, {"step": "NiCp2* + H* → Ni(Cp)* + CpH*", "note": "Its top isn't a converged saddle, but is held where a learned potential's was.", "rev-vdW-DF2": [-2.84, 1.0, 3.3, 4.8], "r²SCAN+rVV10": [-2.92, 1.03, 3.2, 5.1, 6.4], "optB88-vdW": [-2.81, 1.17, 1.8, 3.9, 5.4], "RPBE": [-2.06, 1.32, 0.2, 2.6, 4.3], "log10_prefactor": 14.2}, {"step": "NiCp2* → NiCp2(g)", "rev-vdW-DF2": [1.74, 1.74, 0.0, 3.1, 5.3], "r²SCAN+rVV10": [1.61, 1.61, 1.4, 4.3, 6.3], "optB88-vdW": [1.68, 1.68, 0.7, 3.7, 5.7], "RPBE": [0.43, 0.43, 13.0, 13.1, 13.1], "log10_prefactor": 18.4}], "Si2H6*": [{"step": "Si2H6* → SiH3SiH2* + H*", "rev-vdW-DF2": [-0.13, 0.02, 13.0, 13.1, 13.1], "r²SCAN+rVV10": [-0.14, 0.01, 13.0, 13.1, 13.1], "optB88-vdW": [-0.1, 0.04, 12.9, 12.9, 13.0], "RPBE": [-0.1, 0.03, 12.9, 13.0, 13.0], "bonds_at_the_saddle": "Si–H 2.08 Å", "log10_prefactor": 13.3}, {"step": "Si2H6* → 2 SiH3*", "rev-vdW-DF2": [-0.85, 0.8, 4.6, 6.2, 7.4], "r²SCAN+rVV10": [-1.06, 0.95, 2.9, 4.8, 6.2], "optB88-vdW": [-0.7, 0.67, 5.9, 7.3, 8.3], "RPBE": [-0.66, 0.83, 4.2, 5.9, 7.1], "bonds_at_the_saddle": "Si–Si 3.29 Å", "log10_prefactor": 13.2}, {"step": "Si2H6* → Si2H6(g)", "rev-vdW-DF2": [3.0, 3.0, -14.2, -8.6, -4.7], "r²SCAN+rVV10": [3.45, 3.45, -19.0, -12.5, -8.0], "optB88-vdW": [2.71, 2.71, -11.1, -6.0, -2.5], "RPBE": [2.06, 2.06, -4.2, -0.3, 2.4], "log10_prefactor": 17.8}], "(Cp)*": [{"step": "(Cp)* → cyclo[CCHCHCHCH]* + H*", "rev-vdW-DF2": [0.65, 1.02, 2.5, 4.3, 5.6], "r²SCAN+rVV10": [0.5, 0.87, 4.2, 5.7, 6.7], "optB88-vdW": [0.74, 1.11, 1.6, 3.5, 4.9], "RPBE": [0.62, 1.07, 2.0, 3.9, 5.2], "bonds_at_the_saddle": "C–H 1.82 Å", "log10_prefactor": 13.3}, {"step": "(Cp)* → CHCHCHCHCH*", "rev-vdW-DF2": [0.86, 1.07, 1.0, 2.9, 4.3], "r²SCAN+rVV10": [0.86, 1.11, 0.6, 2.6, 4.0], "optB88-vdW": [0.87, 1.1, 0.7, 2.7, 4.1], "RPBE": [0.92, 1.13, 0.4, 2.4, 3.9], "bonds_at_the_saddle": "C–C 2.09 Å", "log10_prefactor": 12.4}]}, "the_precursor_alone": {"about": "One dose and purge of the precursor on the clean face at 400 °C, in rev-vdW-DF2's simulation.", "gases_given_off_less_taken_up_per_nm2": {"H2(g)": 3.5, "NiCp2(g)": -1.9, "C2H2(g)": 0.02}, "left_on_each_nm2": {"cyclo[CCCHCHCH]*": 2.9, "cyclo[CH(Si)CHCHCHCH]*": 0.53, "CHCHC*": 0.42, "C2*": 0.4, "Ni*": 0.35}, "one_of_its_routes": "12/7 Ni2Si(s) + NiCp2(g) → 1/7 Ni31Si12(s) + 2 cyclo[CCCHCHCH]* + 2 H2(g)", "steps": [{"step": "NiCp2(g) → NiCp2*", "values": "as above"}, {"step": "NiCp2* → Ni(Cp)* + (Cp)*", "values": "as above"}, {"step": "Ni(Cp)* → Ni(cyclo[CCHCHCHCH])* + H*", "times": "2", "rev-vdW-DF2": [0.58, 0.79, 6.1, 7.2, 8.1], "r²SCAN+rVV10": [0.54, 0.74, 6.5, 7.6, 8.4], "optB88-vdW": [0.72, 0.96, 4.2, 5.8, 6.8], "RPBE": [0.68, 0.96, 4.2, 5.7, 6.8], "bonds_at_the_saddle": "C–H 1.91 Å", "log10_prefactor": 14.2}, {"step": "Ni(cyclo[CCHCHCHCH])* → Ni* + cyclo[CCHCHCHCH]*", "times": "2", "rev-vdW-DF2": [0.41, 0.71, 4.7, 6.1, 7.0], "r²SCAN+rVV10": [0.43, 0.78, 4.0, 5.4, 6.5], "optB88-vdW": [0.34, 0.64, 5.4, 6.7, 7.5], "RPBE": [0.25, 0.64, 5.5, 6.7, 7.6], "bonds_at_the_saddle": "Ni–C 3.31 Å", "log10_prefactor": 12.3}, {"step": "Ni* + (Cp)* → Ni(Cp)*", "rev-vdW-DF2": [-0.34, 0.25, 9.7, 10.2, 10.6], "r²SCAN+rVV10": [-0.47, 0.18, 10.5, 10.9, 11.1], "optB88-vdW": [-0.32, 0.26, 9.6, 10.1, 10.5], "RPBE": [-0.31, 0.23, 9.9, 10.4, 10.8], "bonds_at_the_saddle": "Ni–C 2.86 Å", "log10_prefactor": 12.5}, {"step": "cyclo[CCHCHCHCH]* → cyclo[CCCHCHCH]* + H*", "times": "2", "rev-vdW-DF2": [0.2, 0.76, 6.9, 8.1, 8.9], "r²SCAN+rVV10": [0.19, 0.83, 6.1, 7.4, 8.3], "optB88-vdW": [0.21, 0.79, 6.6, 7.8, 8.7], "RPBE": [0.29, 0.81, 6.4, 7.7, 8.5], "bonds_at_the_saddle": "C–H 1.85 Å", "log10_prefactor": 14.8}, {"step": "2 H* → H2*", "times": "2", "rev-vdW-DF2": [-0.04, 0.4, 9.3, 10.1, 10.7], "r²SCAN+rVV10": [-0.05, 0.37, 9.7, 10.4, 10.9], "optB88-vdW": [-0.09, 0.4, 9.4, 10.2, 10.7], "RPBE": [-0.01, 0.47, 8.7, 9.6, 10.2], "bonds_at_the_saddle": "H–H 1.59 Å", "log10_prefactor": 13.7}, {"step": "H2* → H2(g)", "times": "2", "rev-vdW-DF2": [0.58, 0.58, 9.0, 9.9, 10.6], "r²SCAN+rVV10": [0.73, 0.73, 7.4, 8.6, 9.5], "optB88-vdW": [0.52, 0.52, 9.7, 10.5, 11.1], "RPBE": [0.37, 0.37, 11.2, 11.7, 12.1], "log10_prefactor": 15.0}, {"step": "Ni* → Ni(s)", "values": "as above"}, {"step": "31/7 Ni2Si(s) → 2/7 Ni31Si12(s) + Si*", "times": "0.3871", "reaction_energy_eV": {"rev-vdW-DF2": 0.79, "r²SCAN+rVV10": 0.94, "optB88-vdW": 0.69, "RPBE": 0.68}}, {"step": "Ni(s) + Si* → NiSi(s)", "reaction_energy_eV": {"rev-vdW-DF2": -0.54, "r²SCAN+rVV10": -0.59, "optB88-vdW": -0.5, "RPBE": -0.42}}, {"step": "31/19 NiSi(s) → 1/19 Ni31Si12(s) + Si*", "times": "0.6129", "reaction_energy_eV": {"rev-vdW-DF2": 0.09, "r²SCAN+rVV10": 0.13, "optB88-vdW": 0.09, "RPBE": -0.04}}]}, "by_thermodynamics": {"about": "Each reactant's most favourable overall reaction by itself or with the film, whatever its rate, among the calculated solids and this network's gases, by rev-vdW-DF2's free energy at 300 °C.", "NiCp2": {"reaction": "12/7 Ni2Si(s) + NiCp2(g) → 1/7 Ni31Si12(s) + 15/2 C(s) + 5/2 CH4(g)", "electronic energy, and free energy at 200, 300 and 400 °C with each gas at 1 bar, in eV": {"rev-vdW-DF2": [-5.71, -6.38, -6.51, -6.63], "r²SCAN+rVV10": [-5.51, -6.18, -6.31, -6.43], "optB88-vdW": [-5.83, -6.5, -6.63, -6.75], "RPBE": [-4.53, -5.2, -5.33, -5.45]}, "agreement": "The functionals agree on the sign at 300 °C, where they differ by up to 1.30 eV, or 21% of its mean size."}, "Si2H6": {"reaction": "2 Ni2Si(s) + Si2H6(g) → 4 NiSi(s) + 3 H2(g)", "electronic energy, and free energy at 200, 300 and 400 °C with each gas at 1 bar, in eV": {"rev-vdW-DF2": [-1.3, -2.25, -2.41, -2.59], "r²SCAN+rVV10": [-1.14, -2.08, -2.25, -2.43], "optB88-vdW": [-1.09, -2.03, -2.2, -2.38], "RPBE": [-0.76, -1.7, -1.87, -2.04]}, "agreement": "The functionals agree on the sign at 300 °C, where they differ by up to 0.54 eV, or 25% of its mean size."}}, "decomposition_in_the_gas": {"method": "Single points in Gaussian bases in our DFT code, on PBE0-D3(BJ) structures, for the single steps that a search with the learned potential OrbMol-v2 found likeliest. Saddles have transition-state theory's rates, and bonds that break without one a ceiling, from rejoining at every collision. The rates are for 10 Pa of the vapour in 100 Pa of N2, and are forward ones alone, so less is lost where the products rejoin. Surfaces, chains and routes of several steps aren't counted, and can be far faster. Against 5 measured rates of silanes' and aluminium alkyls' eliminations at high pressure, the rates were off by a mean factor of 18.1 in ωB97M-V, 19.8 in PBE0-D3(BJ) and 86.0 in r²SCAN-D4. As free-energy barriers, in ωB97M-V, 8 differences between them of over 0.2 eV (0.68 on average) were 29% off, and 100% had the right sign. So ωB97M-V missed our pass mark (tenfold, with differences under 50% off and 85% right in sign). No transition metal's rate was checked, nor the slowing at low pressure. These rates aren't in the simulation.", "NiCp2": {"fastest_at_400_°C": "NiCp2 → NiCp + Cp", "doubts": ["Some of these results are doubtful; see the notes after them."], "log10 of a ceiling on the calculated channels' forward rate per second at 200, 300 and 400 °C": {"ωB97M-V": [-16.3, -10.0, -5.5], "PBE0-D3(BJ)": [-17.3, -10.8, -6.2], "r²SCAN-D4": [-20.6, -13.5, -8.5], "ωB97M(2)": [-19.8, -12.8, -7.9], "CCSD(T)": [-20.6, -13.5, -8.5]}, "notes_on_the_results": {"doubts": ["ωB97M-V's energy of NiCp2 → NiCp + Cp is 38 kJ/mol below CCSD(T)'s 390 (both electronic), so the main value is unsure."]}}, "Si2H6": {"fastest_at_400_°C": "Si2H6 → SiH4 + SiH2", "doubts": ["Some of these results are doubtful; see the notes after them."], "log10 of the calculated channels' forward rate per second at 200, 300 and 400 °C": {"ωB97M-V": [-7.6, -3.8, -1.2], "PBE0-D3(BJ)": [-9.8, -5.4, -2.5], "r²SCAN-D4": [-9.9, -5.5, -2.6], "ωB97M(2)": [-8.0, -4.1, -1.5], "CCSD(T)": [-8.0, -4.1, -1.5]}, "notes_on_the_results": {"doubts": ["This molecule is one of the check's. At 327 °C and high pressure, ωB97M-V's rate for single molecules is 25 times too fast."]}}}}, "simulated_growth": {"about": "Simulated every 25 °C. Growth is the metal's atoms a nm² in the last cycle, and counts from 0.15. It's unlimited, as in chemical vapour deposition, if it's over 30 or if a dose of the precursor by itself still deposits over a quarter as much after 200 to 1,900 s of it, on the shared steps, which lack any traps or routes that this cycle's add. That deposit may then still be changing, by tenfold or more. What one reactant deposits otherwise is named at about that share, and etching is a net loss of the metal. Such rates assume an endless supply of gas. Self-limited growth needn't be saturated, since the cycle may clear the residues that stop a reactant by itself. A window is where growth is self-limited, the metal's share of the deposit is within 9 at.% of the film's, the precursor doesn't go on depositing with its residues, and no foreign solid is named. One is named only if it's favoured at the end of every dose (in unlimited growth, of the precursor's), among the elements and the incomplete set of compounds, nearly all binary, that were calculated. The face also has to hold over one atom a nm² of each of its foreign elements, even if only in whole ligands, so a solid may be favoured within a window too. Of several, the one that gains most for each of its atoms is named, though another may be more stable. All four functionals put every checked deposition from a halide, a carbonyl or RuO4 too far uphill, by about half of its enthalpy's mean size, so a lack of growth, or etching, may be false even where they agree.", "doubt": "The precursor's carbon has no sink in the model's main runs, so any that stays shuts the face, and limits the growth by assumption. A lack of deposition by the precursor alone, or a window's upper end, is therefore no sign that it's stable. In the other limit, if its carbon can also become graphite with no barrier, which may be too easy, the precursor alone first goes on depositing at 450 °C in rev-vdW-DF2. Only bare C atoms and chains become graphite, so any other fragments can jam the face, and delay that by over 100 K. Near or below the simulated amounts of Si*, DFT's layers rebuild the face or react, so their saturation is unsure, and a real face may go on reacting.", "rev-vdW-DF2": {"outcomes": {"50 to 100 °C": "no growth of Ni2Si", "125 to 175 °C": "no growth of Ni2Si, with solid C favoured", "200 °C": "no growth of Ni2Si, with solid SiC favoured", "225 to 650 °C": "no growth of Ni2Si, with solid C favoured"}, "°C": [100, 150, 200, 250, 300, 350, 400], "Ni in a cycle": [0, 0, 0.0059, 0, 0, 0, 0], "Si in a cycle": [0, 0, 0.012, 0, 0, 0, 0], "Ni from the precursor alone, with no sink for its carbon": [0, 0, 0, 0, 0, 0, 0], "Ni from the precursor alone, if its residues can form solids, and its carbon graphite, with no barrier": [0, 0, 0, 0, 0, 0, 0.022], "still_changing_in_the_last_cycle": "450 to 475 °C", "C left in broken ligands by its first dose": [15, 15, 15, 14, 15, 18, 19], "at_400_°C_where_the_cycles_give_no_growth": {"left_on_each_nm2": {"Si*": 16, "CHCHC*": 2.8, "C2*": 2.6, "cyclo[CCCHCHCH]*": 0.56}, "most_limiting_step": "CHC* + H* → C2H2*, in the dose and purge of Si2H6. Its barrier on the bare face is 0.50 eV. Made ten times faster both ways, it raises the growth a few cycles later from 0.001 to 0.0025, the most of 14 tried that pile up no residue. Over the last 20 of 200 more cycles the mean growth is 0.0071 with that haste, and 0.00097 without."}}, "r²SCAN+rVV10": {"outcomes": {"50 to 100 °C": "no growth of Ni2Si", "125 to 350 °C": "no growth of Ni2Si, with solid SiC favoured", "375 to 500 °C": "no growth of Ni2Si, with solid C favoured", "525 to 650 °C": "no growth of Ni2Si, with solid SiC favoured"}, "°C": [100, 150, 200, 250, 300, 350, 400], "Ni in a cycle": [0, 0, 0, 0, 0, 0, 0], "Si in a cycle": [0, 0, 0.0095, 0, 0, 0, 0], "Ni from the precursor alone, with no sink for its carbon": [0, 0, 0, 0, 0.0071, 0, 0], "Ni from the precursor alone, if its residues can form solids, and its carbon graphite, with no barrier": [0, 0, 0, 0, 0.007, 0, 0.0067], "still_changing_in_the_last_cycle": "200 °C", "C left in broken ligands by its first dose": [12, 13, 13, 12, 15, 15, 14], "at_400_°C_where_the_cycles_give_no_growth": {"left_on_each_nm2": {"Si*": 16, "CHCHC*": 4.0, "C2*": 1.3, "cyclo[CCCHCHCH]*": 0.28}, "most_limiting_step": "CHC* + H* → C2H2*, in the dose and purge of Si2H6. Its barrier on the bare face is 0.50 eV. Made ten times faster both ways, it raises the growth a few cycles later from 0.0017 to 0.0029, the most of 15 tried that pile up no residue. Over the last 20 of 200 more cycles the mean growth is 0.0024 with that haste, and 0.0013 without."}}, "optB88-vdW": {"outcomes": {"50 to 125 °C": "no growth of Ni2Si", "150 to 200 °C": "no growth of Ni2Si, with solid SiC favoured", "225 to 650 °C": "no growth of Ni2Si, with solid C favoured"}, "°C": [100, 150, 200, 250, 300, 350, 400], "Ni in a cycle": [0, 0, 0, 0, 0, 0, 0], "Si in a cycle": [0, 0, 0, 0, 0, 0, 0], "Ni from the precursor alone, with no sink for its carbon": [0, 0, 0, 0, 0.0051, 0, 0], "Ni from the precursor alone, if its residues can form solids, and its carbon graphite, with no barrier": [0, 0, 0, 0, 0.0054, 0.0065, 0.025], "still_changing_in_the_last_cycle": "175 °C", "C left in broken ligands by its first dose": [15, 15, 14, 14, 16, 20, 18], "at_400_°C_where_the_cycles_give_no_growth": {"left_on_each_nm2": {"Si*": 15, "C2*": 2.1, "cyclo[CCCHCHCH]*": 1.6, "CHCHC*": 1.6}, "most_limiting_step": "None was found within a few cycles, but making CHCHC* → CHC* + CH* ten times faster both ways helps later. Over the last 20 of 200 more cycles the mean growth is 0.00072 with that haste, and 0.00028 without. No other step was followed so long."}}, "RPBE": {"outcomes": {"50 to 575 °C": "no growth of Ni2Si", "600 to 625 °C": "no growth of Ni2Si, with solid SiC favoured", "650 °C": "no growth of Ni2Si, with solid C favoured"}, "°C": [100, 150, 200, 250, 300, 350, 400], "Ni in a cycle": [0, 0, 0, 0, 0, 0, 0], "Si in a cycle": [0, 0, 0, 0, 0, 0, 0], "Ni from the precursor alone, with no sink for its carbon": [0, 0, 0, 0, 0, 0, 0], "Ni from the precursor alone, if its residues can form solids, and its carbon graphite, with no barrier": [0, 0, 0, 0, 0, 0, 0], "C left in broken ligands by its first dose": [0, 0, 0, 0, 0, 0, 0], "at_400_°C_where_the_cycles_give_no_growth": {"left_on_each_nm2": {"Si*": 15}, "most_limiting_step": "NiCp2* → Ni(cyclo[CCHCHCHCH])(Cp)* + H*, in the dose and purge of NiCp2. Its barrier on the bare face is 1.12 eV. Made ten times faster both ways, it raises the growth a few cycles later from 7.3e-05 to 0.00056, the most of 15 tried that pile up no residue. Over the last 20 of 200 more cycles the mean growth is 0.00046 with that haste, and 7.1e-05 without."}}, "rev-vdW-DF2, if every adsorbate crowds every other": {"50 to 500 °C": "no growth of Ni2Si", "525 °C": "no growth of Ni2Si; the precursor by itself deposits more if its residues can form Ni3C (which is unstable to its elements at 300 °C, and so stands for an impure film)", "550 to 575 °C": "no growth of Ni2Si", "600 to 650 °C": "no growth of Ni2Si; the precursor by itself deposits more if its residues can form Ni3C (which is unstable to its elements at 300 °C, and so stands for an impure film)"}}, "one_simulated_cycle": {"about": "Cycle 100 of rev-vdW-DF2's simulation at 400 °C, on each nm². Only the largest amounts are given.", "doses": [{"dose": "NiCp2", "gases_given_off_less_taken_up": {}, "left_after_its_purge": {"Si*": 16, "CHCHC*": 2.8, "C2*": 2.6, "cyclo[CCCHCHCH]*": 0.56}, "change_in_solids": {}}, {"dose": "Si2H6", "gases_given_off_less_taken_up": {}, "left_after_its_purge": {"Si*": 16, "CHCHC*": 2.8, "C2*": 2.6, "cyclo[CCCHCHCH]*": 0.56}, "change_in_solids": {}}]}, "simulated_window_up_to_400_°C": {"rev-vdW-DF2": "none", "r²SCAN+rVV10": "none", "optB88-vdW": "none", "RPBE": "none", "agreement": "No functional has one.", "rev-vdW-DF2, if every adsorbate crowds every other": "none"}}